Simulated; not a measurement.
{"formula": "Cr3Ni2Rh6", "space_group": "P-1", "property": "plasma frequency and Fermi velocity", "method": {"name": "r²SCAN", "program": "The DFT code and BoltzTraP2 26.3.1", "known_error": "In our tests on 28 metals, its plasma frequencies missed the measured ones by 13% in the median and were mostly too high, most of all in the magnets Fe and FeSn, at 1.7 and 2.6 times the measured."}, "notes": ["The sums over the Fermi surface are at 300 K, without spin–orbit coupling. The plasma frequency is Drude's, unscreened. All electrons are taken to have one mean free path λ, which isn't calculated. Correlations that make electrons heavier are left out.", "These are the figures of the magnetic order that is given, and can change much with that order.", "The remaining notes are on the crystal's structure and ground state.", "r²SCAN puts the magnetic metals Cr, Fe and Co too low in energy beside many of their compounds, so one that has been made can seem unstable, most of all where that element is among its competing phases.", "r²SCAN can give a metal moments that are too large, or that the real one lacks, and can choose the wrong order."], "caution": "Some of these results are doubtful; see the notes after them.", "structure": {"cell": {"a": 4.567, "b": 5.918, "c": 5.941, "alpha": 107.96, "beta": 104.74, "gamma": 97.83}, "sites": [["Cr", "1a", 0, 0, 0], ["Cr", "2i", 0.3661, 0.2669, 0.4614], ["Ni", "2i", 0.4543, 0.086, 0.8208], ["Rh", "2i", 0.0979, 0.8213, 0.366], ["Rh", "2i", 0.1893, 0.6426, 0.7297], ["Rh", "2i", 0.2723, 0.4529, 0.0879]], "relaxed_in": "r²SCAN", "starting_structure": "a calculated one from the Alexandria database"}, "values": {"plasma_frequency_eV": 2.53, "rms_fermi_velocity_1e5_m_per_s": 1.81, "resistivity_times_mean_free_path_1e-16_ohm_m2": 15.5, "lowest_plasma_frequency_eV": 2.25, "highest_plasma_frequency_eV": 2.83, "resistivity_times_mean_free_path_along_best_axis_1e-16_ohm_m2": 13.4, "resistivity_times_mean_free_path_along_worst_axis_1e-16_ohm_m2": 18.4}, "ground_state": {"method": "r²SCAN", "program": "dft", "energy_above_hull_meV_per_atom": 72, "magnetic_order": "antiferromagnetic"}, "notes_on_the_results": {"notes": ["The plasma frequency is 2.83 eV at 13° from a, 2.47 at 12° from [011] and 2.25 at 12° from [1−11], with a root mean square of 2.53. On their own k-mesh, these sums have 0.98 states per eV and atom at the Fermi level.", "The resistivity times λ is 13.4 × 10⁻¹⁶ Ω m² at 16° from the normal to the bc plane, 15.5 at 9° from [011] and 18.4 at 11° from [1−11], with a harmonic mean of 15.5.", "These figures aren't quite converged: between the two densest k-meshes that were used, the lowest, the middle and the highest plasma frequency differ by 0.08, 0.10 and 0.15 eV, and their root mean square by 4%.", "A check of the slopes at some points suggests that the interpolation makes the plasma frequency about 4% too low."]}, "run_times": {"this_property": ["r²SCAN single point with band energies, 61 runs (22 atoms, 324 k-points, spin-polarised): from 61 s to 7.3 min (both of those: bands at 248 k-points) on 16 vCPUs, summing to 2.4 h.", "BoltzTraP2, band interpolation and Boltzmann transport, 4 runs (22 atoms, 34 bands): from 6 s (136 irreducible k-points) to 70 s (2,908 irreducible k-points) on 4 vCPUs (AMD EPYC), summing to 97 s.", "BoltzTraP2, band interpolation and Boltzmann transport (22 atoms, 34 bands, 8,164 irreducible k-points): 2.7 min on 32 vCPUs (Intel Xeon).", "Together these used 40 vCPU-hours."]}}